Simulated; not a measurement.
{"film": "amorphous In–Ga–Zn oxide (In:Ga:Zn = 3:1:2)", "defect": "one H in an oxygen vacancy", "method": "Plane-wave PAW DFT in VASP 6.6.1, with the potentials In_d, Ga_d_GW, Zn, O and H, at 450 eV, in a periodic amorphous cell of about 72 metal atoms, made self-consistent at the one k-point (¼, ¼, ¼). Each run begins with a rough one in PBEsol, which in a charged cell gives a BRMIX warning, as it starts from neutral atoms. Every run is a single point at a structure that r²SCAN relaxed in our DFT code, in a cell that a learned potential had quenched. A defect's structure is a minimum from a search about one site. It needn't be the lowest there, nor its charge the stable one. The cell has one defect for about 100 O, and a uniform background cancels any charge. Its O are matched to the perfect film's by the least movement, which also names any vacant site, and a distance from the defect is from the nearest of that site and its H. r²SCAN and LAK are meta-GGAs, and HSE06 is a screened hybrid. A quadrupole coupling, as NMR sees it, is C_Q = eQV_zz/h, where V_zz is the largest principal value in size of the electric field gradient at the nucleus, with the atoms at rest and no spin. η is that tensor's asymmetry, from 0 to 1, and near 1 the sign of C_Q means little. Q is 2.85783 for ²H, −25.58 for ¹⁷O, 772 for ¹¹⁵In, 107 for ⁷¹Ga and 122 for ⁶⁷Zn, in mb (Pyykkö, Mol. Phys. 116, 1328, 2018), the last good to 8%. The cores are frozen, so their polarisation is left out. The atoms described are any H, any hydroxyl's O, the nearest metal to any H on metal and, where electrons are trapped, the nearby metal or pair of metals whose spheres gain most s electrons in r²SCAN. Beside an H, those must also match the metals that hold the electrons in our DFT code. If that leaves no O or no metal, the most changed one is added, which is that within 4 Å whose 1s level the defect moves most, up or down. In, Ga and Zn count as bonded to O within 2.65, 2.35 and 2.5 Å, and to H within 2.45, 2.2 and 2.25, and H to O within 1.3.", "film's_making": "The film is modelled by 7 cubic, periodic and stoichiometric cells of 168 atoms, with no surface and no hydrogen of their own. A learned potential cooled each from a melt, at 10 K/ps from 1,900 to 700 K, at no pressure. 1 more of this film's cells was dropped for beginning to crystallise. r²SCAN relaxed the cells to zero pressure, though a cube keeps a shear stress of about 1 GPa, and aged them: it put a vacancy (neutral, and +2) or a proton at each O, or a hydride beside each metal atom, relaxed, undid that and relaxed again, and kept any form that was over 0.04 eV lower with no O–O or metal–metal bond. A wider search can still find lower ones. A sputtered or ALD film isn't made so, and its structure may differ.", "known_errors": "Against PySCF's r²SCAN with all electrons in 11 small molecules, the gradients at In, Ga and Zn were on average 10 to 12% too small with the usual potentials, and 2 to 4% with semicore ones, which free the next s and p shells. With either they were about 4% too small at O, and 3% too large at H. In four cells of amorphous InGaZnO₄, semicore potentials raised In's by 10%, Ga's by 9% and Zn's by 4%. No value here is corrected for that. In five defects' cells with the usual potentials, a cutoff of 600 eV or four k-points moved an element's in r²SCAN by under 1% on average. No larger cell was tried, and no second code has repeated a film.", "lab_check": "Against seven measured couplings of Zn, Ga and O in crystalline oxides and hydroxides, r²SCAN's median miss was 20%, which misses our bar of 15%, LAK's 20% and HSE06's 18%. r²SCAN's were 20 to 26% too small at three Ga, 43% at the one Zn, and up to 17% too large at three O. With semicore potentials, which we tried afterwards, its median miss was 18%. We found none at In or H, or in a film.", "series": "Quadrupole couplings: single H atoms in oxygen vacancies in amorphous In–Ga–Zn oxide (In:Ga:Zn = 3:1:2)", "cell": {"name": "cell 4, site 73", "atoms_with_no_defect": "In36 Ga12 Zn24 O96", "side_Å": 12.93, "film's_density_g/cm³": 6.19}, "charge": "+1", "hydrogen_is": "H on metal", "metals_about_the_vacant_site_in_the_perfect_film": "In2GaZn", "atoms_within_4_Å_of_the_defect_or_described_below,_by_their_numbers_in_this_cell,_xyz_in_Å": "the vacant site: -0.29 -0.25 0.15; H 167: 0.00 0.00 0.00; In 24: 1.83 0.15 0.21; In 3: -1.36 0.63 -1.31; Ga 45: -1.36 0.75 1.90; O 155: -2.59 0.75 0.53; O 96: -0.74 -0.83 2.64; O 131: -0.22 2.14 1.77; O 153: 0.09 2.37 -1.49; O 156: -2.39 -1.24 -1.55; Zn 49: -1.62 -2.72 -0.59; Ga 47: 0.31 3.02 0.22; O 161: 0.09 -3.26 -0.12; O 141: 2.53 -1.76 0.23; O 76: 2.49 0.07 -1.85; O 87: -0.47 0.17 -3.10; O 137: 2.10 0.12 2.34; O 103: 2.13 2.35 0.76; O 148: -2.92 -2.61 0.95; Zn 57: -3.93 -1.11 0.02; In 6: 1.29 1.12 -3.40; Zn 67: -1.26 -1.49 -3.33; In 33: 1.14 -1.25 3.69; O 152: -2.74 2.13 -1.90; In 31: -2.29 -2.18 2.97", "about_this_form": ["The perfect film here is a lower form of the cell, to which the search for this defect led."], "nuclei": [{"nucleus": "²H of atom 167", "is": "an H on metal", "neighbours_(and_how_many_O_each_metal_has)": "In at 1.85 Å (4 O), In at 1.99 Å (5 O); nearest O at 2.75 and 2.79 Å", "C_Q_MHz": {"r²SCAN": 0.058, "LAK": 0.06, "HSE06": 0.059}, "η": {"r²SCAN": 0.22, "LAK": 0.22, "HSE06": 0.22}}, {"nucleus": "¹⁷O of atom 161", "is": "the most changed O within 4 Å", "neighbours_(and_how_many_O_each_metal_has)": "Ga at 1.83 Å (4 O), Zn at 1.86 Å (4 O), In at 2.08 Å (5 O)", "from_the_defect_Å": 3.05, "in_the_perfect_film": "Ga at 1.91 Å (5 O), Zn at 1.92 Å (4 O), Ga at 2.01 Å (4 O), In at 2.17 Å (5 O)", "moved_from_there_Å": 0.42, "in_the_perfect_film_in_r²SCAN": {"C_Q_MHz": 3.03, "η": 0.55}, "C_Q_MHz": {"r²SCAN": 5.28, "LAK": 5.03, "HSE06": 5.41}, "η": {"r²SCAN": 0.26, "LAK": 0.26, "HSE06": 0.25}}, {"nucleus": "¹¹⁵In of atom 24", "is": "the nearest metal to an H on metal", "neighbours": "O at 2.04, 2.15, 2.16 and 2.29 Å; H at 1.85 Å; nearest metal In at 3.22 Å", "from_the_defect_Å": 1.85, "in_the_perfect_film": "O at 2.08, 2.09, 2.09, 2.16 and 2.47 Å; nearest metal In at 3.14 Å", "moved_from_there_Å": 0.25, "in_the_perfect_film_in_r²SCAN": {"C_Q_MHz": -217, "η": 0.43}, "C_Q_MHz": {"r²SCAN": 166, "LAK": 163, "HSE06": 181}, "η": {"r²SCAN": 0.38, "LAK": 0.38, "HSE06": 0.39}}], "other_atoms_within_4_Å": {"columns": "the atom (and its neighbours), its distance from the defect in Å, C_Q in MHz in the perfect film in r²SCAN, the same here in r²SCAN, LAK and HSE06, and η here in r²SCAN", "rows": ["In 3 (5 O and 1 H, was 6 O) 1.99 193 140 137 149 0.92", "Ga 45 (4 O, was 5 O) 2.28 -2.3 12.5 12.8 13.1 0.41", "O 155 (In2GaZn) 2.53 2.54 -2.12 -2.07 -2.20 0.22", "O 96 (In2Ga) 2.59 5.05 5.48 5.10 5.74 0.43", "O 131 (InGa2) 2.79 5.23 5.32 5.03 5.49 0.55", "O 153 (In3Ga) 2.80 -3.02 -2.69 -2.62 -2.75 0.19", "O 156 (InZn3, was InZn4) 2.88 0.74 1.74 1.63 1.81 0.37", "Zn 49 (4 O) 2.90 16.9 -30.8 -31.1 -32.0 0.83", "Ga 47 (5 O, was 4 O) 3.05 23.8 22.8 23.1 23.7 0.14", "O 141 (In3, was In3Ga) 3.09 -2.29 4.04 3.63 4.36 0.63", "O 76 (In3Zn) 3.10 3.45 2.56 2.36 2.74 0.47", "O 87 (In2Zn) 3.14 4.46 4.12 3.65 4.41 0.77", "O 137 (In4) 3.15 -1.96 1.11 1.06 1.17 0.67", "O 103 (In3Ga) 3.26 -3.47 3.48 3.31 -3.59 0.98", "O 148 (In2Zn2) 3.62 -2.95 2.56 2.40 2.71 0.49", "Zn 57 (5 O) 3.74 18.3 13.7 14.1 14.0 0.54", "In 6 (6 O) 3.81 -368 396 391 416 0.73", "Zn 67 (4 O) 3.82 21.8 -25.2 -25.6 -26.2 0.84", "In 33 (6 O) 3.95 246 233 232 246 0.37", "O 152 (In3Zn) 3.95 1.79 1.36 1.29 1.39 0.73", "In 31 (5 O) 3.96 -190 -236 -235 -248 0.12"]}, "run_times": ["r²SCAN ground state, with core levels and field gradients, in VASP, 2 runs (168 atoms): 516 to 865 s each on 16 vCPUs (AMD EPYC, Intel Xeon).", "LAK ground state, with core levels and field gradients, in VASP (168 atoms): 818 s on 16 vCPUs (AMD EPYC).", "HSE06 ground state, with core levels and field gradients, in VASP (168 atoms): 1,881 s on 16 vCPUs (Intel Xeon)."]}